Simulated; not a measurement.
{"formula": "Nb3Te4", "space_group": "P6_3/m", "property": "Bader charges", "method": {"name": "r²SCAN+rVV10, with Bader's analysis of the density", "program": "our DFT code", "known_error": "In our tests on over 100 crystals, our DFT code's and VASP's mean charges of an element differed by 0.01 e in the median, and by about 0.3 e at most, in perchlorates, where our DFT code's match a calculation with all the electrons."}, "notes": ["Sites are numbered by element in the order of the structure's list, and are given only where an element's atoms differ by 0.05 e or more.", "A Bader charge is not an oxidation state: in a salt it's usually smaller, and in an alloy it also counts how the atoms share the space.", "Our own script averages the atoms' charges, and gives any maximum of the density on a bond between two like atoms of a non-metal or metalloid to those atoms.", "Electrons between the atoms, as in an electride, count as an atom's unless the density has a maximum there.", "The values leave out spin–orbit coupling."], "caution": "The crystal's structure or ground state is in some doubt; see the notes after the results.", "structure": {"cell": {"a": 10.732, "c": 3.65}, "sites": [["Nb", "6h", 0.4889, 0.1019, 0.25], ["Te", "2c", "1/3", "2/3", 0.25], ["Te", "6h", 0.3368, 0.2723, 0.25]], "relaxed_in": "r²SCAN+rVV10", "starting_structure": "a measured one from the Crystallography Open Database"}, "values": {"mean_charges_e": {"Nb": 0.98, "Te": -0.74}, "charges_of_unlike_sites_e": {"Te1": -0.93, "Te2": -0.67}, "mean_basin_volumes_Å3": {"Nb": 15.9, "Te": 32.0}}, "ground_state": {"method": "r²SCAN+rVV10", "program": "our DFT code", "energy_above_hull_meV_per_atom": 0, "magnetic_order": "none"}, "notes_on_the_results": {"notes": ["The basins leave out 3% of the cell, where the density is under 0.001 electrons per bohr³.", "The remaining notes are on the crystal's structure and ground state.", "Learned potentials relaxed some other structures of this formula and put them higher, and DFT didn't calculate them, so one may still be lower."]}, "run_times": {"this_property": ["Our DFT code, r²SCAN+rVV10 single point with Bader charges (14 atoms, 350 k-points): 18 s on 16 vCPUs (Intel Xeon)."]}}